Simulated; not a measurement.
{"formula": "Ti4SbAsN2", "space_group": "P-6m2", "property": "orbital make-up of the electronic states", "method": {"name": "r²SCAN, with Löwdin's projections of the states", "program": "our DFT code", "known_error": "In our tests on 61 crystals, our DFT code and VASP agreed within 0.05 eV on a centre and 1 point on a share nine times in ten, but another choice of orbitals often changes a share by 10 to 60% of itself, and typically moves a centre by 0.1 eV, or by 0.3 for an early metal's d and 0.7 for a metal's p."}, "notes": ["Our DFT code projects the states on free atoms' orbitals, made orthogonal by Löwdin's method, and our own script averages over energy, so counts and shares are approximate.", "A shell's centre is the mean energy of the middle 80% of its filled states, over all its element's atoms, and its marks are the means around their 10% and 90% points. Its count includes its share of the bonds, so a formally empty shell has one too.", "What a shell has below the lowest energy that is counted, as in the 2s bands of N, O and F, is left out, so its count can be short.", "Energies are from the Fermi level, and states are counted down to −12 eV, or −17 for Sb 5s and As 4s. A shell may have gaps between its marks, so its centre is a mean and needn't be a level. Weight in a distant band can pull a mark far out, and the centre too.", "Densities of states are of both spins, and are converged to about 5%, except beside narrow peaks and in dips. Those at the Fermi level are averaged over about 0.1 eV, so beside a steep edge they take in its tail.", "The rest of the states lies in shells that aren't named, such as most elements' outer s, or in no orbital, as between the atoms. Most metals' empty p shells aren't projected on, so their neighbours' counts and shares take in part of that weight.", "These states are calculated without spin–orbit coupling, which would split Sb 5p."], "values": {"filled_shells": {"Ti 3d": {"electrons_per_atom": 2.8, "centre_eV": -2.67, "lower_mark_eV": -6.0, "upper_mark_eV": -0.3}, "Sb 5s": {"electrons_per_atom": 1.6, "centre_eV": -10.26, "lower_mark_eV": -12.7, "upper_mark_eV": -5.6}, "Sb 5p": {"electrons_per_atom": 3.5, "centre_eV": -3.93, "lower_mark_eV": -7.3, "upper_mark_eV": -1.0}, "As 4s": {"electrons_per_atom": 1.6, "centre_eV": -11.54, "lower_mark_eV": -12.9, "upper_mark_eV": -8.6}, "As 4p": {"electrons_per_atom": 3.7, "centre_eV": -3.52, "lower_mark_eV": -5.9, "upper_mark_eV": -1.1}, "N 2p": {"electrons_per_atom": 4.2, "centre_eV": -5.4, "lower_mark_eV": -6.5, "upper_mark_eV": -4.1}}, "states_at_the_fermi_level_per_eV_per_atom": 0.51, "mean_states_per_eV_per_atom_in_ranges_from_the_fermi_level": {"−1.5 to 0 eV": 0.49, "−0.3 to 0 eV": 0.53, "0 to 0.3 eV": 0.43, "0 to 1.5 eV": 0.62}, "shares_at_the_fermi_level_percent": {"Ti 3d": 78, "Sb 5p": 13, "N 2p": 3, "As 4p": 3, "the rest": 3}, "states_at_the_fermi_level_per_eV_per_atom_of_its_element": {"Ti 3d": 0.8, "Sb 5s": 0.015, "Sb 5p": 0.52, "As 4s": 0.011, "As 4p": 0.12, "N 2p": 0.069}}, "structure": {"cell": {"a": 3.222, "c": 12.157}, "sites": [["Ti", "2g", 0, 0, 0.3492], ["Ti", "2h", "1/3", "2/3", 0.1781], ["Sb", "1a", 0, 0, 0], ["As", "1d", "1/3", "2/3", 0.5], ["N", "2i", "2/3", "1/3", 0.2621]], "relaxed_in": "r²SCAN", "starting_structure": "a calculated one from the Open Quantum Materials Database"}, "ground_state": {"method": "r²SCAN", "program": "our DFT code", "energy_above_hull_meV_per_atom": 114, "magnetic_order": "none"}, "notes_on_the_results": {"notes": ["Within 1.5 eV of the Fermi level the density of states, per eV and atom and averaged over about 0.1 eV, is highest (0.95) at the upper end of that range. Within 1.5 eV of the Fermi level it is lowest (0.27) at −1.45 eV."]}, "run_times": {"this_property": ["Our DFT code, r²SCAN single point with density of states (8 atoms, 507 k-points, 3,174-point k-mesh for the density of states): 63 s on 4 vCPUs (Intel Xeon)."]}}